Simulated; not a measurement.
{"formula": "Pa2BrCl8", "space_group": "C2/m", "property": "effective masses", "method": {"name": "r²SCAN+rVV10 without spin–orbit coupling or phonons, as the bare bands' conductivity masses, averaged over each edge's carriers at 300 K", "program": "The DFT code and BoltzTraP2 26.3.1"}, "notes": ["A carrier's mass is the harmonic mean over directions.", "The distance to the next band is the least at one k-point, among the states within 0.1 eV of the edge.", "A density-of-states mass is that of one band with both spins which would hold as many carriers.", "The moments are held in their order, which a real crystal may have lost at 300 K. Another order, even of nearly the same energy, can halve or double a heavy mass.", "Values are capped at 50 mₑ. A heavier mass is only rough, and the interpolation's noise can make it far too light.", "In reality an actinide's 5f bands are much changed by spin–orbit coupling and by correlation, which are left out, so the figures for any edge that is made of them are only a rough guide.", "Coordinates of k are in the reciprocal axes of the conventional cell.", "The remaining notes are on the crystal's structure and ground state.", "Few compounds of Pa have been made, so a missing competing phase is likelier than usual.", "A partly filled 5f shell has several states in r²SCAN, and a calculation can end in one that is up to 0.1 eV per atom above the lowest, with another gap and another ranking of the magnetic orders.", "r²SCAN puts the filled 5f levels of protactinium too high and the empty ones too low, so the real gap may be much wider than r²SCAN's, as it was by 1.5 to 2 eV in our tests of three dioxides.", "r²SCAN+rVV10 can choose the wrong magnetic order, or give one to a crystal that really has none."], "caution": "Some of these results are doubtful; see the notes after them.", "structure": {"cell": {"a": 7.407, "b": 11.389, "c": 9.038, "beta": 81.27}, "sites": [["Pa", "4i", 0.1334, 0, 0.2837], ["Br", "2a", 0, 0, 0], ["Cl", "4i", 0.2147, 0, 0.5634], ["Cl", "4i", 0.4672, 0, 0.1885], ["Cl", "8j", 0.1206, 0.22, 0.2885]], "relaxed_in": "r²SCAN+rVV10", "starting_structure": "a calculated one from the Alexandria database"}, "values": {"electron_mass_mₑ": 4.3, "electron_masses_by_direction_mₑ": {"along c": 1.5, "normal to the bc plane": "over 50", "along b": "over 50"}, "electron_density_of_states_mass_mₑ": 7.2, "effective_density_of_conduction_states_at_300_K_per_cm3": 4.8e+20, "conduction_bottom_at": "zone-boundary point k = (0.5, 0.5, 0.5)", "distance_to_the_next_conduction_band_of_its_spin_eV": 0.12, "distance_to_the_conduction_bottom_of_the_other_spin_eV": 0.41, "hole_mass_mₑ": 18, "hole_masses_by_direction_mₑ": {"along c": 6.8, "normal to the bc plane": 46, "along b": "over 50"}, "hole_density_of_states_mass_mₑ": 11, "effective_density_of_valence_states_at_300_K_per_cm3": 8.7e+20, "valence_top_at": "zone-boundary point k = (0, 0, 0.5)", "distance_to_the_next_valence_band_of_its_spin_eV": 2.42, "distance_to_the_valence_top_of_the_other_spin_eV": 2.47}, "ground_state": {"method": "r²SCAN+rVV10", "program": "dft", "energy_above_hull_meV_per_atom": 93, "magnetic_order": "ferromagnetic", "kind_of_order_is_decided_in_this_method": false}, "notes_on_the_results": {"notes": ["The conduction band comes within 0.02 eV of its bottom at the zone-boundary point k = (0, 1, 0.5) too.", "Electrons, whose edge lies at the zone-boundary point k = (0.5, 0.5, 0.5): 1.47 mₑ along c, 130 normal to the bc plane and 230 along b, with a harmonic mean of 4.32. Their band comes within 0.02 eV of that edge at the zone-boundary point k = (0, 1, 0.5), where the gap counts as direct. Their density-of-states mass, that of one band with both spins which would hold as many carriers as all their valleys do, is 7.17 mₑ. At the edge's own wavevector, the next band of its spin lies 0.21 eV higher. Among the states within 0.1 eV of the edge, that vertical distance falls to about 0.12 eV. The other spin's edge lies about 0.41 eV higher.", "The valence band comes within 0.02 eV of its top at the zone-boundary point k = (0, 1, 0.5) too.", "Holes, whose edge lies at the zone-boundary point k = (0, 0, 0.5): 6.77 mₑ along c, 46.0 normal to the bc plane and 41000 along b, with a harmonic mean of 17.7. Their band comes within 0.02 eV of that edge at the zone-boundary point k = (0, 1, 0.5), where the gap counts as direct. Their density-of-states mass, that of one band with both spins which would hold as many carriers as all their valleys do, is 10.6 mₑ. At the edge's own wavevector, the next band of its spin lies 2.61 eV lower. Among the states within 0.1 eV of the edge, that vertical distance falls to about 2.42 eV. The other spin's edge lies about 2.47 eV lower.", "The gap of these bands, 0.42 eV, is well under HSE06's, 0.84, so their edges may be other states than the real ones, or have other shapes.", "The remaining notes are on the crystal's structure and ground state.", "The crystal's relaxation moved far from the starting structure.", "The ground state's moments on protactinium are the spins alone, without the orbital moments that spin–orbit coupling brings. The real moments on protactinium, and their order, may be quite different, or they may vanish.", "The magnetic order is undecided, since the lowest states are too close to rank with confidence."], "on_the_method": {"known_error": "We have no test on magnets or on bands as narrow as its electrons' and holes', whose masses depend strongly on the functional, and whose real carriers often hop as small polarons."}}, "run_times": {"this_property": ["r²SCAN+rVV10 single point with band energies, 6 runs (11 atoms, 240 k-points, spin-polarised): from 30 s (bands at 2 k-points) to 72 s (bands at 320 k-points) on 16 vCPUs (Intel Xeon), summing to 5.0 min.", "BoltzTraP2, band interpolation and Boltzmann transport (11 atoms, 9 bands, 559 irreducible k-points): 6 s on 4 vCPUs (AMD EPYC).", "Together these used 81 vCPU-minutes."]}}